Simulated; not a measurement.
{"formula": "La6P2Se3S", "space_group": "C2/m", "property": "surface energy and work function", "of": {"face": "(1 1 -2)", "termination": "La6P2Se3S, with La6P2Se3S at 3.02 Å beneath it as cut"}, "method": {"name": "r²SCAN+rVV10 on a slab", "program": "dft", "known_error": "In our r²SCAN tests, work functions were 0.2 eV too low on average and up to 0.7 (37 faces of 16 crystals), and five elements' mean surface energies within 21% of measurement; compounds' are untested."}, "notes": ["The surface stress is rough: in our test on one face of a metal, it went from 0.8 to 1.9 N/m with the mesh and the thickness.", "The cut breaks 5.5 La–Se (3.08 to 3.09 Å), 3.7 La–P (2.94 to 2.96 Å) and 1.8 La–S (2.96 Å) bonds per nm², for the two new faces together.", "The slab is bare and stoichiometric. A learned potential (PET-OMat) chose its cut and starting positions, from which r²SCAN+rVV10 relaxed it. A reconstruction may have been missed, and no other thickness was tried."], "structure": {"cell": {"a": 18.652, "b": 4.253, "c": 8.564, "beta": 103.93}, "sites": [["La", "4i", 0.1639, 0, 0.5936], ["La", "4i", 0.1707, 0, 0.074], ["La", "4i", 0.4959, 0, 0.2573], ["P", "4i", 0.3341, 0, 0.1683], ["Se", "2a", 0, 0, 0], ["Se", "4i", 0.3336, 0, 0.6663], ["S", "2c", 0, 0, 0.5]], "relaxed_in": "r²SCAN+rVV10", "starting_structure": "a calculated one from the Alexandria database", "slab": {"atoms": 48, "thickness_A": 12.1, "surface_cell": {"a": 9.57, "b": 12.07, "gamma": 71.1}}}, "values": {"surface_energy_J_per_m2": 0.8, "work_function_eV": 2.41, "tensile_surface_stress_averaged_over_directions_N_per_m": 1.1, "outer_atoms_move_out_from_slab_middle_A": {"La": -0.15, "P": 0.01, "Se": 0.12, "S": 0.0}}, "ground_state": {"method": "r²SCAN+rVV10", "program": "dft", "energy_above_hull_meV_per_atom": 2, "magnetic_order": "none"}, "run_times": {"this_property": ["The learned potential PET-OMat, first guess at the structure, which DFT may not use (12 atoms): 10 s on 4 vCPUs (AMD EPYC).", "The learned potential PET-OMat, screening and relaxations of candidate slabs, 3 runs (at most 112 atoms): from 27 s (1 face) to 4.1 min (17 faces) on 16 vCPUs, summing to 5.1 min.", "r²SCAN+rVV10 relaxation in a fixed cell, 5 runs (cell with vacuum): from 49 s (24 atoms, 45 k-points, 4 steps) to 2.4 min (24 atoms, 36 k-points, 5 steps) on 16 vCPUs (Intel Xeon), summing to 8.3 min.", "r²SCAN+rVV10 single point, 9 runs: from 24 s (24 atoms, 91 k-points, cell with vacuum) to 95 s (48 atoms, 30 k-points, cell with vacuum) on 16 vCPUs, summing to 9.4 min.", "Together these used 6.1 vCPU-hours.", "These runs were for 5 cuts of its faces together."]}}